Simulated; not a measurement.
{"formula": "TiWB", "space_group": "Cmcm", "property": "orbital make-up of the electronic states", "method": {"name": "r²SCAN, with Löwdin's projections of the states", "program": "our DFT code", "known_error": "In our tests on 61 crystals, our DFT code and VASP agreed within 0.05 eV on a centre and 1 point on a share nine times in ten, but another choice of orbitals often changes a share by 10 to 60% of itself, and typically moves a centre by 0.1 eV, or by 0.3 for an early metal's d and 0.7 for a metal's p."}, "notes": ["Our DFT code projects the states on free atoms' orbitals, made orthogonal by Löwdin's method, and our own script averages over energy, so counts and shares are approximate.", "A shell's centre is the mean energy of the middle 80% of its filled states, over all its element's atoms, and its marks are the means around their 10% and 90% points. Its count includes its share of the bonds, so a formally empty shell has one too.", "Energies are from the Fermi level, and states are counted down to −17 eV. A shell may have gaps between its marks, so its centre is a mean and needn't be a level. Weight in a distant band can pull a mark far out, and the centre too.", "Densities of states are of both spins, and are converged to about 5%, except beside narrow peaks and in dips. Those at the Fermi level are averaged over about 0.1 eV, so beside a steep edge they take in its tail.", "The rest of the states lies in shells that aren't named, such as most elements' outer s, or in no orbital, as between the atoms. Most metals' empty p shells aren't projected on, so their neighbours' counts and shares take in part of that weight.", "These states are calculated without spin–orbit coupling, which would split W 5d."], "structure": {"cell": {"a": 3.221, "b": 14.758, "c": 3.094}, "sites": [["Ti", "4c", 0, 0.0854, 0.25], ["W", "4c", 0, 0.2998, 0.25], ["B", "4c", 0, 0.4675, 0.25]], "relaxed_in": "r²SCAN", "starting_structure": "a calculated one from the Alexandria database"}, "values": {"filled_shells": {"Ti 3d": {"electrons_per_atom": 2.8, "centre_eV": -2.02, "lower_mark_eV": -5.5, "upper_mark_eV": -0.4}, "W 5d": {"electrons_per_atom": 4.9, "centre_eV": -2.29, "lower_mark_eV": -4.4, "upper_mark_eV": -0.6}, "B 2p": {"electrons_per_atom": 2.7, "centre_eV": -3.61, "lower_mark_eV": -7.7, "upper_mark_eV": -1.3}}, "states_at_the_fermi_level_per_eV_per_atom": 0.45, "mean_states_per_eV_per_atom_in_ranges_from_the_fermi_level": {"−1.5 to 0 eV": 0.75, "−0.3 to 0 eV": 0.56, "0 to 0.3 eV": 0.4, "0 to 1.5 eV": 0.32}, "shares_at_the_fermi_level_percent": {"Ti 3d": 45, "W 5d": 34, "B 2p": 8, "the rest": 12}, "states_at_the_fermi_level_per_eV_per_atom_of_its_element": {"Ti 3d": 0.61, "W 5d": 0.46, "B 2p": 0.11}}, "ground_state": {"method": "r²SCAN", "program": "our DFT code", "energy_above_hull_meV_per_atom": 7, "magnetic_order": "none"}, "notes_on_the_results": {"notes": ["Within 1.5 eV of the Fermi level the density of states, per eV and atom and averaged over about 0.1 eV, is highest (1.28) at the lower end of that range. Within 1.5 eV of the Fermi level it is lowest (0.19) at +0.75 eV."]}, "run_times": {"this_property": ["Our DFT code, r²SCAN single point with density of states (6 atoms, 11×11×11 k-mesh, 21×21×21 k-mesh for the density of states): 16 s on 16 vCPUs (AMD EPYC)."]}}